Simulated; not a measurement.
{"formula": "MgSiF6", "space_group": "P-31c", "property": "spin–orbit splittings at the band edges", "method": {"name": "r²SCAN with spin–orbit coupling", "program": "dft", "known_error": "In our tests on 11 semiconductors with no atom heavier than tellurium, r²SCAN's split-off energies were typically 5% under the measured ones (in Carrier and Wei, arXiv:cond-mat/0403409), while its gaps are usually too narrow, and its spin splittings have had only one test against measurement (Sakano et al., arXiv:1205.3005)."}, "notes": ["The bands, and so the gap, were made self-consistent with spin–orbit coupling, with no atom moved.", "The crystal has an inversion, which with time reversal keeps every level twofold, so no band's spins are split.", "The remaining notes are on the crystal's structure and ground state.", "The gap of a halide in r²SCAN is typically 25 to 35% too narrow, by our tests."], "caution": "The crystal's structure or ground state is in some doubt; see the notes after the results.", "structure": {"cell": {"a": 4.737, "c": 8.745}, "sites": [["Mg", "2c", "1/3", "2/3", 0.25], ["Si", "2b", 0, 0, 0], ["F", "12i", 0.0309, 0.3057, 0.112]], "relaxed_in": "r²SCAN", "starting_structure": "a calculated one from the Alexandria database"}, "values": {"r²SCAN_gap_without_the_coupling_eV": 8.89, "r²SCAN_gap_with_the_coupling_eV": 8.89, "valence_top_at": "M", "conduction_bottom_at": "Γ", "valence_spin_splitting_meV": 0, "valence_spin_splitting_coefficient_α_eV_Å": 0, "conduction_spin_splitting_meV": 0, "conduction_spin_splitting_coefficient_α_eV_Å": 0}, "ground_state": {"method": "r²SCAN", "program": "dft", "energy_above_hull_meV_per_atom": 21, "magnetic_order": "none"}, "notes_on_the_results": {"notes": ["Without the coupling, neither edge is a threefold level that lies clear of the other bands, so no split-off energy is given.", "The remaining notes are on the crystal's structure and ground state.", "The crystal lies 21 meV per atom above another structure of this formula, one built by analogy with a form of MgSnF₆, in space group R-3."]}, "run_times": {"this_property": ["r²SCAN+SOC single point with band energies (16 atoms, 75 k-points, with a search for the band edges over many further k-points): 7 s on 16 vCPUs (AMD EPYC)."]}}